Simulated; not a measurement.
{"formula": "Y2Zn3Ge", "space_group": "Fmmm", "property": "surface energy and work function", "of": {"face": "(1 1 1)", "termination": "ZnGe, with 2 Y at 0.44 Å beneath it as cut"}, "method": {"name": "r²SCAN on a slab", "program": "dft", "known_error": "In our r²SCAN tests, work functions were 0.2 eV too low on average and up to 0.7 (37 faces of 16 crystals), and five elements' mean surface energies within 21% of measurement; compounds' are untested."}, "notes": ["The surface stress is rough: in our test on one face of a metal, it went from 0.8 to 1.9 N/m with the mesh and the thickness.", "The slab is bare and stoichiometric. A learned potential (PET-OMat) chose its cut and starting positions, from which r²SCAN relaxed it, with its middle held. A reconstruction may have been missed, and no other thickness was tried."], "structure": {"cell": {"a": 7.387, "b": 8.637, "c": 14.954}, "sites": [["Y", "8f", 0.25, 0.25, 0.25], ["Y", "8g", 0.249, 0, 0], ["Zn", "8i", 0, 0, 0.1651], ["Zn", "16m", 0, 0.2492, 0.0823], ["Ge", "8i", 0, 0, 0.3333]], "relaxed_in": "r²SCAN", "starting_structure": "a calculated one from the Alexandria database", "slab": {"atoms": 24, "thickness_A": 10.5, "surface_cell": {"a": 5.68, "b": 8.34, "gamma": 106.7}}}, "values": {"surface_energy_J_per_m2": 1.11, "work_function_eV": 3.71, "tensile_surface_stress_averaged_over_directions_N_per_m": 0.7, "outer_atoms_move_out_from_slab_middle_A": {"Zn": -0.27, "Ge": -0.15}}, "ground_state": {"method": "r²SCAN", "program": "dft", "energy_above_hull_meV_per_atom": 20, "magnetic_order": "none"}, "notes_on_the_results": {"notes": ["The cut breaks 17.6 Y–Zn (3.11 Å), 8.8 Y–Ge (3.10 to 3.11 Å), 4.4 Zn–Ge (2.51 Å) and 2.2 Y–Y (3.69 Å) bonds per nm², for the two new faces together.", "Another cut of this face gives 1.18 J/m²."]}, "run_times": {"this_property": ["The learned potential PET-OMat, first guess at the structure, which DFT may not use (12 atoms): 8 s on 4 vCPUs (AMD EPYC).", "The learned potential PET-OMat, screening and relaxations of candidate slabs, 3 runs (at most 112 atoms): from 1.8 min (1 face) to 6.2 min (13 faces) on 16 vCPUs, summing to 9.9 min.", "r²SCAN relaxation in a fixed cell, 5 runs (cell with vacuum): from 31 s (36 atoms, 25 k-points, 4 steps) to 2.3 min (48 atoms, 28 k-points, 7 steps) on 16 vCPUs (AMD EPYC), summing to 4.5 min.", "r²SCAN single point, 9 runs: from 13 s (12 atoms, 1,024 k-points) to 92 s (48 atoms, 50 k-points, cell with vacuum) on 16 vCPUs (AMD EPYC), summing to 6.5 min.", "Together these used 5.6 vCPU-hours.", "These runs were for 5 cuts of its faces together."]}}